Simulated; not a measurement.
{"formula": "NbIBrCl2", "space_group": "Immm", "property": "relaxed structure and formation energy", "method": {"name": "r²SCAN+rVV10", "program": "dft", "known_error": "On crystals of molecules or chains in our tests, it missed measured formation enthalpies by 0.07 eV per atom and volumes by 3% on average. Its competing phases and elements may have used any of our builds. Put on one zero, their energies agreed within 0.13 meV per atom in nine of ten, but about one magnetic run in fifty ended in another state."}, "notes": ["A learned potential took the relaxation's first steps, and DFT finished it. No distortion of lower symmetry was looked for, except any that an order of spins or orbitals brings, so the crystal may be unstable against one.", "The values with spin–orbit coupling rest on a further run, with no atom moved. All the others leave it out.", "The hull is built from a list of measured and predicted phases of these elements, in the same method. Most of those were relaxed by a learned potential and then loosely by DFT, which in a few left the potential's cell as it was.", "In our tests the cohesive energies of 22 transition metals missed by 0.4 eV per atom on average, and a compound carries its elements' errors in proportion.", "The formation energy is relative to bcc Nb, solid I₂, solid Br₂ and Cl₂ molecules.", "Our list of phases has no other structure of this formula, so none was compared.", "The gap of a halide in r²SCAN+rVV10 is typically 25 to 35% too narrow, by our tests."], "structure": {"cell": {"a": 7.35, "b": 8.098, "c": 9.613}, "sites": [["Nb", "4e", 0.2926, 0, 0], ["I", "4i", 0, 0, 0.2026], ["Br", "4j", 0.5, 0, 0.2158], ["Cl", "8n", 0.2639, 0.2847, 0]], "relaxed_in": "r²SCAN+rVV10", "before_relaxation": {"source": "a calculated one from the Open Quantum Materials Database", "space_group": "Immm", "cell": {"a": 7.398, "b": 8.46, "c": 10.098}, "sites": [["Nb", "4e", 0.2916, 0, 0], ["I", "4i", 0, 0, 0.1936], ["Br", "4j", 0.5, 0, 0.2069], ["Cl", "8n", 0.2662, 0.2747, 0]]}}, "values": {"formation_energy_eV_per_atom": -1.232, "energy_above_hull_meV_per_atom": 3, "cohesive_energy_eV_per_atom": 3.7, "band_gap_eV": 1.23, "gap_is_direct": true, "least_direct_gap_eV": 1.23, "density_g_per_cm3": 4.3, "volume_Å3_per_atom": 28.61, "magnetic_order": "none", "formation_energy_with_spin_orbit_eV_per_atom": -1.228, "band_gap_with_spin_orbit_eV": 1.16, "least_direct_gap_with_spin_orbit_eV": 1.16, "dimensions_of_bonding": 1, "is_polar": false, "nearest_neighbours_Å": {"Nb–Cl": 2.32, "Nb–Br": 2.57, "Nb–I": 2.9}, "neighbours": {"Nb": "2 Cl at 2.32 Å (170° apart), 2 Br at 2.57 Å, 2 I at 2.90 Å and 1 Nb at 3.05 Å [NbCl₂Br₂I₂ octahedron, angles 84 to 107°]", "I": "2 Nb at 2.90 Å (96° apart)", "Br": "2 Nb at 2.57 Å (73° apart)", "Cl": "1 Nb at 2.32 Å"}, "lowest_mixture_of_other_formulas": [{"formula": "NbBr2Cl2", "space_group": "Immm", "share_of_atoms": 0.5, "formation_energy_eV_per_atom": -1.349, "structure_is_from": "OQMD"}, {"formula": "NbI2Cl2", "space_group": "Immm", "share_of_atoms": 0.5, "formation_energy_eV_per_atom": -1.123, "structure_is_by_analogy": true}], "energy_above_that_mixture_meV_per_atom": 3}, "notes_on_the_results": {"notes": ["Through its 2 I, 2 Br and 2 Cl, Nb shares edges with 2 Nb.", "The strongest bonds, judged by their lengths, form chains, and the shortest contact between those is Cl–Cl at 3.49 Å.", "No lower state came from starting with parallel or opposed spins.", "The band gap is direct, at Γ."]}, "run_times": {"relaxation_and_ground_state": ["The learned potential PET-MAD, first guess at the structure, which DFT may not use (10 atoms): 12 s on 4 vCPUs (Intel Xeon).", "r²SCAN+rVV10 single point, 4 runs (10 atoms, 3×3×3 k-mesh): from 8 s to 18 s (spin-polarised, light settings) on 4 vCPUs (Intel Xeon), summing to 52 s.", "r²SCAN+rVV10 relaxation (10 atoms, 3×3×3 k-mesh, 10 steps): 24 s on 4 vCPUs (Intel Xeon).", "r²SCAN+rVV10 relaxation (10 atoms, 5×5×5 k-mesh, 2 steps): 13 s on 16 vCPUs (Intel Xeon).", "r²SCAN+rVV10 single point with band energies (10 atoms, 45 k-points, bands at 54 k-points): 6 s on 16 vCPUs (Intel Xeon).", "r²SCAN+rVV10 single point with band energies (10 atoms, 45 k-points, bands at 21 k-points): 17 s on 4 vCPUs (Intel Xeon).", "r²SCAN+rVV10+SOC single point with band energies (10 atoms, 3×3×3 k-mesh, bands at 11 k-points): 7 s on 16 vCPUs (Intel Xeon).", "Together these used 14 vCPU-minutes."]}}